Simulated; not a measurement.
{"formula": "HoPdTl", "space_group": "P-62m", "property": "electric field gradients and quadrupole couplings", "method": {"name": "r²SCAN", "program": "our DFT code", "known_error": "In our tests on 74 crystals, 83 quadrupole couplings of various elements lay typically 10% from the measured ones, and within 25% four times in five, though small ones can be far off."}, "notes": ["The gradients are for atoms at rest. Vzz is the tensor's principal value of largest size. A coupling is the size of eQVzz/h, for the isotope's tabulated quadrupole moment Q (Stone, IAEA, INDC(NDS)-0833, 2021). A site's number counts its element's sites in the structure's order.", "Spin–orbit coupling is left out, which can move the gradients at and beside Tl. In our tests it moved some heavy elements' by next to nothing, and Bi's in Bi₂Se₃ by over half.", "We haven't compared a gradient at Tl with measurement, so the known error doesn't cover it.", "In our tests on five metals of lanthanides with 4f in the core, each relaxed in both codes, our DFT code's and VASP's gradients at atoms other than the lanthanide and Pt differed by up to a quarter, and small ones and their asymmetries by more.", "Any hyperfine field from the 4f moments of Ho is left out.", "The remaining notes are on the crystal's structure and ground state.", "Ho is calculated as trivalent, with its 4f electrons held in the core, so their moment and levels are left out. Its PAW file is pslibrary's, regenerated with an added f projector that was set by agreement with VASP.", "The ground state's values with spin–orbit coupling are our DFT code's without it, plus the changes that VASP finds in r²SCAN, since our DFT code can't add it with our PAW files that hold 4f electrons in the core."], "caution": "Some of these results are doubtful; see the notes after them.", "structure": {"cell": {"a": 7.804, "c": 3.706}, "sites": [["Ho", "3f", 0.4017, 0, 0], ["Pd", "1a", 0, 0, 0], ["Pd", "2d", "1/3", "2/3", 0.5], ["Tl", "3g", 0.7302, 0, 0.5]], "relaxed_in": "r²SCAN", "starting_structure": "a measured one from the Crystallography Open Database"}, "values": {"sites": {"Ho": {"Vzz_1e21_V_per_m2": null}, "Pd1": {"Vzz_1e21_V_per_m2": 3.68, "asymmetry": 0.0, "Vzz_axis": "along c", "isotope": "105Pd", "quadrupole_coupling_size_MHz": 58.7, "highest_NQR_line_MHz": 17.6}, "Pd2": {"Vzz_1e21_V_per_m2": 14.2, "asymmetry": 0.0, "Vzz_axis": "along c", "isotope": "105Pd", "quadrupole_coupling_size_MHz": 227, "highest_NQR_line_MHz": 68.1}, "Tl": {"Vzz_1e21_V_per_m2": -19.5, "asymmetry": 0.45}}}, "ground_state": {"method": "r²SCAN", "program": "our DFT code", "energy_above_hull_meV_per_atom": 0, "magnetic_order_without_4f_moments": "none"}, "notes_on_the_results": {"notes": ["In 10²¹ V/m², Vzz comes out as +5.06 (asymmetry 0.23) at Ho. That isn't given as a value, since the 4f electrons are frozen as a round shell, which leaves out their own gradient.", "By Löwdin's projections, Pd1's d orbitals hold 9.33 electrons, and dxy + dx²−y² − (dxz + dyz)/2 − dz² is +0.02, with z along the axis of Vzz; Pd2's d orbitals hold 9.31 electrons, and dxy + dx²−y² − (dxz + dyz)/2 − dz² is −0.02, with z along the axis of Vzz. These counts move charge from anions to cations, so they compare only between sites with like neighbours, and to about 0.03 electron. A positive imbalance makes Vzz more positive, but uneven p orbitals, which aren't counted, often outweigh it.", "The gradient at Pd1 and Pd2 is what is left of large parts that cancel. In our repeats of gradients over 0.3 × 10²¹ V/m² that passed our other checks, our DFT code's and VASP's sizes differed by over a quarter at 3 of 36 sites of Pd and 12 of 55 of Pt.", "At Tl, a coarser mesh of k-points may change the gradient by up to a quarter, or by 0.04 × 10²¹ V/m² where it is small.", "The remaining notes are on the crystal's structure and ground state.", "Learned potentials relaxed some other structures of this formula and put them higher, and DFT didn't calculate them, so one may still be lower."]}, "run_times": {"this_property": ["Our DFT code, r²SCAN single point with electric field gradients (9 atoms, 2,662 k-points): 24 s on 16 vCPUs (AMD EPYC).", "Our DFT code, r²SCAN single point with electric field gradients (9 atoms, 1,088 k-points): 31 s on 4 vCPUs (AMD EPYC).", "Our DFT code, r²SCAN single point (9 atoms, 686 k-points): 29 s on 4 vCPUs (AMD EPYC).", "Together these used 10 vCPU-minutes."]}}